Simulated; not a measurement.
{"formula": "TiPd14In", "space_group": "P4/mmm", "property": "electric field gradients and quadrupole couplings", "method": {"name": "r²SCAN", "program": "our DFT code", "known_error": "In our tests on 74 crystals, 83 quadrupole couplings of various elements lay typically 10% from the measured ones, and within 25% four times in five, though small ones can be far off."}, "notes": ["The gradients are for atoms at rest. Vzz is the tensor's principal value of largest size. A coupling is the size of eQVzz/h, for the isotope's tabulated quadrupole moment Q (Stone, IAEA, INDC(NDS)-0833, 2021). A site's number counts its element's sites in the structure's order.", "Spin–orbit coupling is left out, which can move the gradients at and beside In. In our tests it moved some heavy elements' by next to nothing, and Bi's in Bi₂Se₃ by over half."], "caution": "Some of these results are doubtful; see the notes after them.", "structure": {"cell": {"a": 5.598, "c": 7.739}, "sites": [["Ti", "1a", 0, 0, 0], ["Pd", "1b", 0, 0, 0.5], ["Pd", "1d", 0.5, 0.5, 0.5], ["Pd", "2e", 0, 0.5, 0.5], ["Pd", "2f", 0, 0.5, 0], ["Pd", "8r", 0.2455, 0.2455, 0.2466], ["In", "1c", 0.5, 0.5, 0]], "relaxed_in": "r²SCAN", "starting_structure": "a calculated one from the Alexandria database"}, "values": {"sites": {"Ti": {"Vzz_1e21_V_per_m2": -1.41, "asymmetry": 0.0, "isotope": "49Ti", "quadrupole_coupling_size_MHz": 8.4, "highest_NQR_line_MHz": 1.8}, "Pd1": {"Vzz_1e21_V_per_m2": -1.64, "asymmetry": 0.0, "isotope": "105Pd", "quadrupole_coupling_size_MHz": 26.1, "highest_NQR_line_MHz": 7.84}, "Pd2": {"Vzz_1e21_V_per_m2": -3.77, "asymmetry": 0.0, "isotope": "105Pd", "quadrupole_coupling_size_MHz": 60.1, "highest_NQR_line_MHz": 18.0}, "Pd3": {"Vzz_1e21_V_per_m2": -1.12, "asymmetry": 0.54, "isotope": "105Pd", "quadrupole_coupling_size_MHz": 17.9, "highest_NQR_line_MHz": 5.13}, "Pd4": {"Vzz_1e21_V_per_m2": 5.51, "asymmetry": 0.83, "isotope": "105Pd", "quadrupole_coupling_size_MHz": 87.9, "highest_NQR_line_MHz": 23.9}, "Pd5": {"Vzz_1e21_V_per_m2": 4.09, "asymmetry": 0.63, "isotope": "105Pd", "quadrupole_coupling_size_MHz": 65.2, "highest_NQR_line_MHz": 18.3}, "In": {"Vzz_1e21_V_per_m2": -0.54, "asymmetry": 0.0, "Vzz_axis": "along c", "isotope": "115In", "quadrupole_coupling_size_MHz": 10.2, "highest_NQR_line_MHz": 1.69}}}, "ground_state": {"method": "r²SCAN", "program": "our DFT code", "energy_above_hull_meV_per_atom": 31, "magnetic_order": "none"}, "notes_on_the_results": {"notes": ["By Löwdin's projections, In's p orbital along the axis of Vzz holds 0.72 electrons, and the two across it 0.72 each on average. These counts move charge from anions to cations, so they compare only between sites with like neighbours, and to about 0.03 electron. In our tests an imbalance of under 0.2 electron followed the gradient poorly.", "The gradient at Pd1, Pd2, Pd3, Pd4 and Pd5 is what is left of large parts that cancel. In our repeats of gradients over 0.3 × 10²¹ V/m² that passed our other checks, our DFT code's and VASP's sizes differed by over a quarter at 3 of 36 sites of Pd and 12 of 55 of Pt.", "At Ti, Pd1, Pd2, Pd3, Pd4 and Pd5, a coarser mesh of k-points may change the gradient by up to a quarter, or by 0.04 × 10²¹ V/m² where it is small.", "Where the asymmetry is near 1, Vzz's sign and axis say little."]}, "run_times": {"this_property": ["Our DFT code, r²SCAN single point with electric field gradients (16 atoms, 768 k-points): 44 s on 16 vCPUs (Intel Xeon).", "Our DFT code, r²SCAN single point with electric field gradients (16 atoms, 392 k-points): 68 s on 4 vCPUs (Intel Xeon).", "Our DFT code, r²SCAN single point (16 atoms, 864 k-points): 38 s on 16 vCPUs (Intel Xeon).", "Together these used 26 vCPU-minutes."]}}